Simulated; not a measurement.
{"formula": "GeP", "space_group": "P-3m1", "property": "relaxed structure and formation energy", "method": {"name": "r²SCAN+rVV10", "program": "dft", "known_error": "On layered crystals in our tests, it missed measured formation enthalpies by 0.08 eV per atom and volumes by 1.9% on average. Its competing phases and elements may have used any of our builds. Put on one zero, their energies agreed within 0.13 meV per atom in nine of ten, but about one magnetic run in fifty ended in another state."}, "notes": ["A learned potential took the relaxation's first steps, and DFT finished it. No distortion of lower symmetry was looked for, except any that an order of spins or orbitals brings, so the crystal may be unstable against one.", "The hull is built from a list of measured and predicted phases of these elements, in the same method. Most of those were relaxed by a learned potential and then loosely by DFT, which in a few left the potential's cell as it was.", "The states at the Fermi level are averaged over about 0.1 eV.", "The formation energy is relative to diamond Ge and black P (measured enthalpies usually start from red P or else from white P, which lies higher)."], "structure": {"cell": {"a": 3.762, "c": 6.39}, "sites": [["Ge", "2d", "1/3", "2/3", 0.1558], ["P", "2c", 0, 0, 0.3291]], "relaxed_in": "r²SCAN+rVV10", "before_relaxation": {"source": "a calculated one from the Alexandria database", "space_group": "P-3m1", "cell": {"a": 3.83, "c": 6.455}, "sites": [["Ge", "2d", "1/3", "2/3", 0.1587], ["P", "2c", 0, 0, 0.3303]]}}, "values": {"formation_energy_eV_per_atom": 0.057, "energy_above_hull_meV_per_atom": 78, "cohesive_energy_eV_per_atom": 3.75, "band_gap_eV": 0.0, "states_at_fermi_level_per_eV_per_atom": 0.18, "unenhanced_sommerfeld_coefficient_mJ_per_K2_per_mol_of_atoms": 0.42, "density_g_per_cm3": 4.39, "volume_Å3_per_atom": 19.58, "magnetic_order": "none", "dimensions_of_bonding": 2, "is_polar": false, "nearest_neighbours_Å": {"P–P": 2.18, "Ge–P": 2.44}, "neighbours": {"Ge": "3 P at 2.44 Å [GeP₃ trigonal pyramid]", "P": "1 P at 2.18 Å and 3 Ge at 2.44 Å"}, "shortest_distances_of_other_pairs_Å": {"Ge–Ge": 2.95}, "lowest_mixture_of_other_formulas": [{"formula": "GeP2", "space_group": "Pbam", "share_of_atoms": 0.75, "formation_energy_eV_per_atom": -0.011, "structure_is_by_analogy": true}, {"formula": "Ge", "share_of_atoms": 0.25}], "energy_above_that_mixture_meV_per_atom": 65}, "measured": ["Measured on GeP (C2/m): band gap 0.9 eV.", "Measured on GeP (tetragonal high-pressure phase (distorted NaCl), quenched, I4mm): density 4.9 g/cm³ (X-ray density).", "Measured on GeP (C2/m): formation enthalpy -0.11 eV/atom (298.15 K).", "Measured on GeP (C2/m): formation enthalpy -21 kJ/mol, or -0.109 eV/atom (298.15 K).", "Measured on GeP (C2/m): formation enthalpy -21 kJ/mol (298.15 K).", "Measured on GeP (C2/m): volume 20.75 Å³/atom (90 K, diffraction)."], "notes_on_the_results": {"notes": ["Through its 3 P, Ge shares corners with 6 Ge (Ge–P–Ge 101°).", "The strongest bonds, judged by their lengths, form layers, and the shortest contact between those is Ge–Ge at 2.95 Å.", "The crystal lies 78 meV per atom above another structure of this formula, a measured one (COD 1562070) in space group C2/m. That structure has a formation energy of −0.021 eV per atom and 21.2 Å³ per atom, and is listed with 12 atoms in its primitive cell. On its own mesh of k-points, that structure's gap is 0.8 eV in r²SCAN+rVV10 (a full calculation, which looks between those k-points, may find it up to 1 eV narrower, or closed).", "The relaxed crystal is itself among the listed phases, one built by analogy with a form of SnP.", "No moments survive from a start with parallel spins.", "Its electrons could fill whole bands, but these overlap the next by at least 1.13 eV."]}, "run_times": {"relaxation_and_ground_state": ["The learned potential PET-MAD, first guess at the structure, which DFT may not use (4 atoms): 13 s on 4 vCPUs (AMD EPYC).", "r²SCAN+rVV10 single point, 3 runs (4 atoms): from 5 s (144 k-points, spin-polarised) to 6 s (450 k-points, spin-polarised, light settings) on 4 vCPUs (Intel Xeon), summing to 16 s.", "r²SCAN+rVV10 relaxation (4 atoms, 576 k-points, 7 steps): 9 s on 4 vCPUs (Intel Xeon).", "r²SCAN+rVV10 relaxation (4 atoms, 3,300 k-points, 6 steps): 15 s on 16 vCPUs (Intel Xeon).", "r²SCAN+rVV10 single point with band energies (4 atoms, 648 k-points, bands at 333 k-points): 9 s on 4 vCPUs (Intel Xeon).", "Together these used 7.1 vCPU-minutes."]}}